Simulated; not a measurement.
{"formula": "NbCoZn", "space_group": "P-62m", "property": "a calculation that gave no result", "of": {"calculation": "magnetocrystalline anisotropy", "settings": {"functional": "r2SCAN", "self-consistent": false}}, "method": {"name": "magnetocrystalline anisotropy, for the crystal as relaxed in r²SCAN", "program": "dft"}, "notes": ["The remaining notes are on the crystal's structure and ground state.", "r²SCAN puts the magnetic metals Cr, Fe and Co too low in energy beside many of their compounds, so one that has been made can seem unstable, most of all where that element is among its competing phases.", "r²SCAN can give a metal moments that are too large, or that the real one lacks, and can choose the wrong order."], "caution": "The crystal's structure or ground state is in some doubt; see the notes after the results.", "structure": {"cell": {"a": 6.891, "c": 3.041}, "sites": [["Nb", "3f", 0.3865, 0, 0], ["Co", "1a", 0, 0, 0], ["Co", "2d", "1/3", "2/3", 0.5], ["Zn", "3g", 0.7241, 0, 0.5]], "relaxed_in": "r²SCAN", "starting_structure": "a calculated one from the Alexandria database"}, "ground_state": {"method": "r²SCAN", "program": "dft", "energy_above_hull_meV_per_atom": 106, "magnetic_order": "ferrimagnetic", "kind_of_order_is_decided_in_this_method": false}, "notes_on_the_results": {"notes": ["The anisotropy is not settled, since the spins' response to spin–orbit coupling comes out unstable. An unstable response may be the method's fault, or the calculated collinear order may be no minimum.", "The remaining notes are on the crystal's structure and ground state.", "The magnetic order is undecided, since most of the net moment is that of Co spins, alone or in chains or layers, on which the other spins' couplings largely cancel, and no order was obtained that differs only in that these alternate."]}, "run_times": {"this_calculation": ["r²SCAN single point with force-theorem magnetic anisotropy, stopped by an error, 3 runs (9 atoms, 432 k-points, spin-polarised): 65 to 96 s each on 16 vCPUs, summing to 3.9 min."]}}